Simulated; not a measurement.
{"formula": "Tl2RuF6", "space_group": "C2/m", "property": "magnetic ground state among collinear orders", "method": {"name": "r²SCAN", "program": "dft", "known_error": "On insulators without a U in our tests, it told rightly whether a magnet has a net moment or is an antiferromagnet in 124 of 135, missed measured ordered moments by 0.4 μB on average, and gave an order to 9 of 22 that really have none. Its competing phases and elements may have used any of our builds. Put on one zero, their energies agreed within 0.13 meV per atom in nine of ten, but about one magnetic run in fifty ended in another state."}, "notes": ["The moments are spins alone, and a site's is that within a sphere whose radius is about 0.4 of its atom's shortest bond. That holds only a third to three quarters of a 4d or 5d ion's spin.", "A label such as F2 counts that element's sites, in the structure's order.", "The values with spin–orbit coupling rest on a further run, with no atom moved and the spins started along c. All the others leave it out.", "The magnetic orders were compared without spin–orbit coupling, which is strong on Ru, and can change which is lowest."], "caution": "Some of these results are doubtful; see the notes after them.", "structure": {"cell": {"a": 10.15, "b": 6.055, "c": 4.767, "beta": 90.2}, "sites": [["Tl", "4i", 0.3384, 0, 0.2959], ["Ru", "2a", 0, 0, 0], ["F", "4i", 0.1481, 0, 0.7616], ["F", "8j", 0.0858, 0.2354, 0.2132]], "relaxed_in": "r²SCAN", "starting_structure": "a calculated one, made by putting other elements into a structure from the Materials Project or the Crystallography Open Database and relaxing it with the learned potential PET-OMat"}, "values": {"magnetic_order": "antiferromagnetic", "kind_of_order_is_decided_in_this_method": false, "net_moment_μB_per_formula_unit": 0.0, "site_moments_μB": {"Ru": [1.15, -1.15], "F2": [0.03, -0.03], "F1": [0.11, -0.11]}, "with_spin_orbit": {"sizes_of_spin_moments_μB": {"Ru": 1.15}}, "without_it_on_the_same_k_points": {"sizes_of_spin_moments_μB": {"Ru": 1.15}}, "list_of_orders_from_another_structure_or_filling": [{"order": "the ground state's order (spins opposed in none of the Ru–Ru pairs at 4.77 Å and half at 5.91 Å)", "energy_meV_per_magnetic_atom": -0.7}, {"order": "spins opposed in none of the Ru–Ru pairs at 4.77 Å and all at 5.91 Å", "energy_meV_per_magnetic_atom": -0.6}, {"order": "spins opposed in all of the Ru–Ru pairs at 4.77 Å and all at 5.91 Å", "energy_meV_per_magnetic_atom": -0.4}, {"order": "parallel spins", "energy_meV_per_magnetic_atom": 0}]}, "ground_state": {"method": "r²SCAN", "program": "dft", "energy_above_hull_meV_per_atom": 0}, "notes_on_the_results": {"notes": ["By their coarse meshes of k-points, the list's energies can be several meV off.", "The runs in the list of orders had another structure, spin state or filling of the orbitals than the ground state, so their energies don't measure the coupling of its spins.", "The crystal's relaxation began in space group P-3m1 with 9 atoms in the primitive cell, and didn't keep that symmetry.", "The magnetic order is undecided, since the lowest states are too close to rank with confidence. One of them has a net moment of 2.0 μB per formula unit, and the values are for another. Spins are parallel out to 4.77 Å, and opposed in half of the Ru–Ru pairs at 5.91 Å and in all at 6.05 Å. The spins form alternating (1 −1 0) layers, 5.2 Å apart.", "This is the lowest state found from 13 collinear starts. The list's distances and energies, per Ru, are from rougher runs with fewer k-points, on one structure close to the final one. With the two compared states relaxed and with the full k-points, this state lies 0.7 meV per Ru below parallel spins. In the rougher runs, an opposed order at −0.4 meV per Ru has a gap in r²SCAN that is 0.10 eV wider than parallel spins'. The list leaves out further states, from +0.3 up.", "The starting structure's symmetry leaves electrons in a partly filled degenerate level, so strains that split it were tried too, and led to this state.", "Parallel spins gain 151 meV per Ru on leaving the crystal's symmetry, under which the electrons share a degenerate level's orbitals equally. That comes from filling some of those orbitals rather than others, together with the distortion, and mostly from the filling if the atoms hardly move. The comparison of the orders allows for it.", "Without a U, the gap in r²SCAN of a compound with moments on an open d shell can be several times too narrow."]}}